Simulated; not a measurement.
{"formula": "TiTaSe4", "space_group": "C2/m", "property": "orbital make-up of the electronic states", "method": {"name": "r²SCAN+rVV10, with Löwdin's projections of the states", "program": "our DFT code", "known_error": "In our tests on 61 crystals, our DFT code and VASP agreed within 0.05 eV on a centre and 1 point on a share nine times in ten, but another choice of orbitals often changes a share by 10 to 60% of itself, and typically moves a centre by 0.1 eV, or by 0.3 for an early metal's d and 0.7 for a metal's p."}, "notes": ["Our DFT code projects the states on free atoms' orbitals, made orthogonal by Löwdin's method, and our own script averages over energy, so counts and shares are approximate.", "A shell's centre is the mean energy of the middle 80% of its filled states, over all its element's atoms, and its marks are the means around their 10% and 90% points. Its count includes its share of the bonds, so a formally empty shell has one too.", "Energies are from the Fermi level, and states are counted down to −17 eV. A shell may have gaps between its marks, so its centre is a mean and needn't be a level. Weight in a distant band can pull a mark far out, and the centre too.", "Densities of states are of both spins, and are converged to about 5%, except beside narrow peaks and in dips. Those at the Fermi level are averaged over about 0.1 eV, so beside a steep edge they take in its tail.", "The rest of the states lies in shells that aren't named, such as most elements' outer s, or in no orbital, as between the atoms. Most metals' empty p shells aren't projected on, so their neighbours' counts and shares take in part of that weight.", "These states are calculated without spin–orbit coupling, which would split Se 4p and Ta 5d."], "structure": {"cell": {"a": 13.824, "b": 3.515, "c": 6.101, "beta": 116.33}, "sites": [["Ti", "2a", 0, 0, 0], ["Ta", "2d", 0, 0.5, 0.5], ["Se", "4i", 0.1284, 0, 0.4592], ["Se", "4i", 0.3738, 0, 0.0381]], "relaxed_in": "r²SCAN+rVV10", "starting_structure": "a calculated one from the Open Quantum Materials Database"}, "values": {"filled_shells": {"Ti 3d": {"electrons_per_atom": 2.7, "centre_eV": -3.01, "lower_mark_eV": null, "upper_mark_eV": -0.6}, "Ta 5d": {"electrons_per_atom": 3.8, "centre_eV": null, "lower_mark_eV": null, "upper_mark_eV": -0.8}, "Se 4p": {"electrons_per_atom": 4.4, "centre_eV": -3.49, "lower_mark_eV": -5.4, "upper_mark_eV": -1.7}}, "states_at_the_fermi_level_per_eV_per_atom": 0.38, "mean_states_per_eV_per_atom_in_ranges_from_the_fermi_level": {"−1.5 to 0 eV": 0.25, "−0.3 to 0 eV": 0.38, "0 to 0.3 eV": 0.53, "0 to 1.5 eV": 0.7}, "shares_at_the_fermi_level_percent": {"Ti 3d": 38, "Ta 5d": 36, "Se 4p": 22, "the rest": 5}, "states_at_the_fermi_level_per_eV_per_atom_of_its_element": {"Ti 3d": 0.87, "Ta 5d": 0.82, "Se 4p": 0.12}}, "ground_state": {"method": "r²SCAN+rVV10", "program": "our DFT code", "energy_above_hull_meV_per_atom": 3, "magnetic_order": "none"}, "notes_on_the_results": {"notes": ["Part of Ta 5d lies far down, among the s bands, which pull its lower mark down to −9.5 eV, and can pull its centre too, which comes out at −3.74 eV, so neither is given as a value.", "Part of Ti 3d lies far down, among the s bands, which pull its lower mark down to −7.3 eV, so that isn't given as a value.", "Within 1.5 eV of the Fermi level the density of states, per eV and atom and averaged over about 0.1 eV, is highest (1.06) at the upper end of that range. Within 1.5 eV of the Fermi level it is lowest (0.13) at −0.65 eV."]}, "run_times": {"this_property": ["Our DFT code, r²SCAN+rVV10 single point with density of states (6 atoms, 847 k-points, 4,332-point k-mesh for the density of states): 36 s on 16 vCPUs (AMD EPYC)."]}}